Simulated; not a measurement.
{"formula": "Ag2GeF8", "space_group": "C2/m", "property": "effective masses", "method": {"name": "r²SCAN+rVV10 without spin–orbit coupling or phonons, as the bare bands' conductivity masses, averaged over each edge's carriers at 300 K", "program": "The DFT code and BoltzTraP2 26.3.1", "known_error": "We have no test on magnets or on bands as narrow as its electrons', whose masses depend strongly on the functional, and whose real carriers often hop as small polarons."}, "notes": ["A carrier's mass is the harmonic mean over directions.", "The distance to the next band is the least at one k-point, among the states within 0.1 eV of the edge.", "The moments are held in their order, which a real crystal may have lost at 300 K. Another order, even of nearly the same energy, can halve or double a heavy mass.", "Values are capped at 50 mₑ. A heavier mass is only rough, and the interpolation's noise can make it far too light.", "The remaining notes are on the crystal's structure and ground state.", "Without a U, the gap in r²SCAN+rVV10 of a compound with moments on an open d shell can be several times too narrow.", "r²SCAN+rVV10 can choose the wrong magnetic order, or give one to a crystal that really has none."], "caution": "Some of these results are doubtful; see the notes after them.", "structure": {"cell": {"a": 8.814, "b": 7.048, "c": 4.594, "beta": 98.37}, "sites": [["Ag", "4i", 0.3567, 0, 0.7258], ["Ge", "2a", 0, 0, 0], ["F", "4i", 0.1196, 0, 0.708], ["F", "4i", 0.4113, 0, 0.2449], ["F", "8j", 0.1223, 0.1776, 0.1894]], "relaxed_in": "r²SCAN+rVV10", "starting_structure": "a calculated one from the Alexandria database"}, "values": {"electron_mass_mₑ": 4.5, "electron_masses_by_direction_mₑ": {"along b": 2.8, "at 9° from c": 4.3, "at 9° from the normal to the bc plane": 12}, "electron_density_of_states_mass_mₑ": 6.2, "effective_density_of_conduction_states_at_300_K_per_cm3": 3.9e+20, "distance_to_the_next_conduction_band_of_its_spin_eV": 0.07, "hole_mass_mₑ": 2.9, "hole_masses_by_direction_mₑ": {"along b": 1.7, "along c": 2.3, "normal to the bc plane": "over 50"}, "hole_density_of_states_mass_mₑ": 6.9, "effective_density_of_valence_states_at_300_K_per_cm3": 4.5e+20, "distance_to_the_next_valence_band_of_its_spin_eV": 0.03}, "ground_state": {"method": "r²SCAN+rVV10", "program": "dft", "energy_above_hull_meV_per_atom": 39, "magnetic_order": "antiferromagnetic"}, "notes_on_the_results": {"notes": ["Holes: 1.70 mₑ along b, 2.28 along c and 100 normal to the bc plane, with a harmonic mean of 2.90. Their density-of-states mass, with all bands and valleys, is 6.89 mₑ. At the edge's own wavevector, the next band of its spin lies 0.10 eV lower. Among the states within 0.1 eV of the edge, that vertical distance falls to about 0.03 eV.", "The gap of these bands, 0.71 eV, is well under HSE06's, 2.50, so their edges may be other states than the real ones, or have other shapes.", "The magnetic cell is twice as large as the crystal's primitive cell. That folds the bands, so the next band can be the same one, brought from another wavevector.", "The remaining notes are on the crystal's structure and ground state.", "The crystal's relaxation moved far from the starting structure.", "The crystal's strongest bonds, judged by their lengths, formed layers before its relaxation, and now form a three-dimensional network."]}, "run_times": {"this_property": ["r²SCAN+rVV10 single point with band energies, 6 runs (22 atoms, 144 k-points, spin-polarised): from 12 s (bands at 1 k-point) to 79 s (bands at 320 k-points) on 16 vCPUs (AMD EPYC), summing to 4.9 min.", "BoltzTraP2, band interpolation and Boltzmann transport (22 atoms, 12 bands, 564 irreducible k-points): 10 s on 4 vCPUs (AMD EPYC).", "Together these used 79 vCPU-minutes."]}}